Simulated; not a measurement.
{"formula": "LaIn7", "space_group": "Fm-3m", "property": "electric field gradients and quadrupole couplings", "method": {"name": "r²SCAN", "program": "dft", "known_error": "In our tests on 74 crystals, 83 quadrupole couplings of various elements lay typically 10% from the measured ones, and within 25% four times in five, though small ones can be far off."}, "notes": ["The gradients are for atoms at rest. Vzz is the tensor's principal value of largest size. A coupling is the size of eQVzz/h, for the isotope's tabulated quadrupole moment Q (Stone, IAEA, INDC(NDS)-0833, 2021). A site's number counts its element's sites in the structure's order.", "Spin–orbit coupling is left out, which can move the gradients at and beside In. In our tests it moved some heavy elements' by next to nothing, and Bi's in Bi₂Se₃ by over half."], "caution": "Some of these results are doubtful; see the notes after them.", "structure": {"cell": {"a": 9.539}, "sites": [["La", "4a", 0, 0, 0], ["In", "4b", 0.5, 0.5, 0.5], ["In", "24d", 0, 0.25, 0.25]], "relaxed_in": "r²SCAN", "starting_structure": "a guess, made by putting other elements into a known structure and scaling its cell"}, "values": {"sites": {"La": {"Vzz_1e21_V_per_m2": 0.0}, "In1": {"Vzz_1e21_V_per_m2": 0.0}, "In2": {"Vzz_1e21_V_per_m2": -9.95, "asymmetry": 0.2, "Vzz_axis": "along ⟨110⟩ (towards a neighbouring La)", "isotope": "115In", "quadrupole_coupling_size_MHz": 186, "highest_NQR_line_MHz": 30.9}}}, "ground_state": {"method": "r²SCAN", "program": "dft", "energy_above_hull_meV_per_atom": 61, "magnetic_order": "none"}, "notes_on_the_results": {"notes": ["By Löwdin's projections, In2's p orbital along the axis of Vzz holds 0.67 electrons, and the two across it 0.55 each on average. These counts move charge from anions to cations, so they compare only between sites with like neighbours, and to about 0.03 electron. In our tests an imbalance of under 0.2 electron followed the gradient poorly."]}, "run_times": {"this_property": ["r²SCAN single point with electric field gradients, 2 runs (8 atoms): 11 s (1,024 k-points) and 21 s (12×12×12 k-mesh) on 4 vCPUs (AMD EPYC).", "r²SCAN single point (8 atoms, 432 k-points): 10 s on 4 vCPUs (AMD EPYC).", "Together these used 2.8 vCPU-minutes."]}}